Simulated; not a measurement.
{"formula": "SnO", "space_group": "P4/nmm", "property": "vacancy", "of": {"defect": "O vacancy", "charge": 0}, "method": {"name": "r²SCAN+rVV10 supercell, relaxed in a fixed cell", "program": "dft", "known_error": "In 25 pure metals the vacancy's energy was 0.3 eV from the measured one on average and up to 1.1 eV off, and O's in twelve oxides 0.8 eV and up to 1.9; no alloy or metallic compound was checked, and of magnetic compounds only two oxides, whose O vacancies were 0.3 and 0.9 eV too high."}, "notes": ["It is in a supercell of 64 atoms that repeats every 10.7 Å.", "In the compound the chemical potential of O is at most its element's, and wherever it is lower, the vacancy costs less by as much.", "The values leave out spin–orbit coupling."], "caution": "The crystal's structure or ground state is in some doubt; see the notes after the results.", "values": {"formation_energy_with_its_atom_put_in_its_element_eV": 4.3, "the_same_with_no_atom_moved_eV": 4.35, "element_as": "O₂ molecules", "change_of_net_moment_muB": 0.0}, "structure": {"origin_choice": 2, "cell": {"a": 3.794, "c": 4.768}, "sites": [["Sn", "2c", 0.25, 0.25, 0.2403], ["O", "2a", 0.75, 0.25, 0]], "relaxed_in": "r²SCAN+rVV10", "starting_structure": "a measured one from the Crystallography Open Database"}, "ground_state": {"method": "r²SCAN+rVV10", "program": "dft", "energy_above_hull_meV_per_atom": 39, "magnetic_order": "none"}, "notes_on_the_results": {"notes": ["Relaxing moves the nearest atoms: 4 Sn by 0.04 Å inwards on average.", "A learned potential (PET-OMat) gave DFT its first guess, and found no other low minimum by pushing the atoms around this vacancy.", "The remaining notes are on the crystal's structure and ground state.", "Only estimates put some other structures of this formula higher, so one may still be lower. They rest partly on a stored DFT result in the DFT code's r²SCAN+rVV10, and partly on structures that a learned potential relaxed, and DFT didn't.", "The ground state's bands, in r²SCAN+rVV10, touch or overlap only slightly, and that functional can close a real gap."]}, "run_times": {"this_property": ["The learned potential PET-OMat, relaxations of a supercell with a vacancy (63 atoms, 1 defect position): 33 s on 16 vCPUs (Intel Xeon).", "r²SCAN+rVV10 relaxation in a fixed cell, 2 runs (16 k-points): 2.2 min (63 atoms, 6 steps) and 3.2 min (64 atoms, 4 steps) on 16 vCPUs.", "r²SCAN+rVV10 single point, 4 runs (63 atoms): from 40 s (16 k-points) to 96 s (36 k-points) on 16 vCPUs (AMD EPYC), summing to 4.9 min.", "r²SCAN+rVV10 single point, 2 runs (4 atoms): 9 s (256 k-points) and 12 s (576 k-points) on 4 vCPUs (Intel Xeon).", "Together these used 2.9 vCPU-hours.", "Its runs, timed or not, include those on the perfect crystal, but not any shared ones behind its element's energy."]}}